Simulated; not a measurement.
{"formula": "As2Se3", "space_group": "Pnma", "property": "self-trapping of a carrier as a small polaron", "of": {"carrier": "electron"}, "method": {"name": "r²SCAN+rVV10 supercell at one k-point, searched from several distortions in PBEsol, with the carrier's self-interaction avoided by taking its energy from an orbital of the distorted, neutral cell and its forces from a run with a twentieth of it", "program": "VASP 6.6.1, with our DFT code for the permittivities", "known_error": "In 34 cases in oxides and halides, of which only three were free holes, it agreed with measurement on whether a carrier traps itself."}, "notes": ["A starting distortion around a single atom was calculated for As, and for no other element.", "Only a few of the crystal's bonds and sites were distorted, so a trap elsewhere isn't ruled out."], "caution": "Some of these results are doubtful; see the notes after them.", "structure": {"cell": {"a": 11.735, "b": 3.711, "c": 11.447}, "sites": [["As", "4c", 0.0521, 0.25, 0.1738], ["As", "4c", 0.3696, 0.25, 0.9599], ["Se", "4c", 0.0564, 0.25, 0.6239], ["Se", "4c", 0.2081, 0.25, 0.313], ["Se", "4c", 0.3675, 0.25, 0.5557]], "relaxed_in": "r²SCAN+rVV10", "starting_structure": "a calculated one from the Open Quantum Materials Database"}, "values": {"trapping_energy_eV": 0.0}, "ground_state": {"method": "r²SCAN+rVV10", "program": "our DFT code", "energy_above_hull_meV_per_atom": 34, "magnetic_order": "none"}, "notes_on_the_results": {"notes": ["The perfect crystal gains by a distortion that a defect or a carrier set off in another calculation, so it is probably unstable at 0 K, and these numbers are for the undistorted form.", "The supercell has 60 atoms, and its images lie 11.1 Å apart. In that cell, at one mean-value k-point, away from Γ, VASP relaxed three starting distortions with PBEsol, in which none bound the electron, and then the likeliest of them with r²SCAN+rVV10. In r²SCAN+rVV10, at that k-point, the undistorted cell's lowest empty orbital is 58% on As and 42% on Se, counting only what lies within spheres about the atoms, which would miss much of it if it is s-like.", "No self-trapped electron was found. From the likeliest starting structure it spread too far to count as localised in both functionals, even when the forces that it exerts on the atoms were artificially increased. So the trapping energy is given as 0. A large polaron, wider than the cell, isn't ruled out.", "The remaining notes are on the crystal's structure and ground state.", "The crystal lies 34 meV per atom above another structure of this formula, a measured one (COD 9011471) in space group P2_1/c, whose strongest bonds, judged by their lengths, form layers.", "At its size, the gap in r²SCAN+rVV10 is typically 20 to 40% too narrow, by our tests, and can be under half the real one."]}, "run_times": {"this_property": ["Our DFT code, r²SCAN single point, 2 runs (20 atoms): 15 s (16 k-points) and 38 s (90 k-points) on 4 vCPUs (AMD EPYC).", "Our DFT code, r²SCAN single point with band energies, 3 runs (20 atoms, 48 k-points): from 15 s (bands at 15 k-points) to 61 s (bands at 89 k-points) on 16 vCPUs, summing to 93 s.", "Our DFT code, r²SCAN DFPT Γ-point phonons, permittivity and Born charges with their ground state (20 atoms, 48 k-points, 400-point k-mesh for the field's response in a reduced basis): 48 min on 16 vCPUs (AMD EPYC).", "Our DFT code, r²SCAN DFPT permittivity and Born charges with their ground state (20 atoms, 180 k-points, further k-points of its own for the field's response): 6.8 min on 16 vCPUs (AMD EPYC).", "Our DFT code, r²SCAN DFPT Γ-point phonons with their ground state (20 atoms, 180 k-points): 4.2 min on 16 vCPUs (AMD EPYC)."]}}